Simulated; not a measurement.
{"molecule": "SiH3Et", "what": "How ethylsilane ionises, takes up an electron and breaks into ions, in the gas", "formula": "C2H8Si", "ligands": {"Et": "ethyl"}, "about": "Each species is calculated as one molecule in vacuum, in its lowest form found. Molecules are chosen to fill series, and some have never been made.", "series": ["The ions of MH3Et, in the gas", "The ions of SiEtX3, in the gas", "The ions of SiH3X, in the gas", "The ions of SiHₙEt, in the gas", "The ions of SiH₄₋ₙEtₙ, in the gas", "Ions by the loss of H from MH3Et, in the gas", "Ions by the loss of X from SiEtX3, in the gas", "Ions by the loss of H from SiH3X, in the gas", "Ions by the loss of H from SiHₙEt, in the gas", "Ions by the loss of H from SiH₄₋ₙEtₙ, in the gas", "Ions by the loss of Et from MH3Et, in the gas", "Ions by the loss of Et from SiEtX3, in the gas", "Ions by the loss of X from SiH3X, in the gas", "Ions by the loss of Et from SiHₙEt, in the gas", "Ions by the loss of Et from SiH₄₋ₙEtₙ, in the gas"], "method": {"program": "PySCF 2.15.1, with density fitting. Our own code converges most of its orbitals, by direct minimisation, moves the atoms, and does some of its sums in a faster order.", "structures": "Relaxed in ωB97X-D3(BJ) and def2-TZVP (def2-SVP on C and H past 12 atoms), with core potentials beyond Kr, and with diffuse s and p functions for an anion. Differences of its forces gave the harmonic vibrations. Hirshfeld's charges and spins rest on spherical, spin-restricted Hartree–Fock atoms in their ground configurations, with fractional fillings.", "search": "A neutral's shapes, conformers and spins were searched with the learned potential OrbMol-v2, and then with DFT. Each ion was relaxed in its likely spins, first in def2-SVP, from the neutral's structure, from forms that the potential proposed and, with up to 8 atoms, from stretched and bent ones. It's the lowest form that any start reached, even if its bonds changed. Other isomers weren't searched for, and may lie lower.", "energies": "Differences of single points on those structures, with all electrons and scalar relativity (X2C), in x2c-TZVPPall with diffuse s, p and d functions (on H, x2c-TZVPall with a diffuse s). Each electronic state is the lowest found in ωB97X-D3(BJ), and the other methods start from it. Open shells are unrestricted, and so is a singlet where that was found to lower it. The main method is ωB97M-V, whose VV10 term is added after convergence, and B2GP-PLYP is a double hybrid. Each species has the spin that is lowest in ωB97M-V, unless all three other functionals put another lower. PBE0, and r²SCAN more so, tend to spread a hole or an extra electron too widely, which makes such ions too stable. An anion counts only if it holds its electron, in ωB97M-V and at its own structure, since the energy of one that doesn't depends on the basis.", "CCSD(T)": "On BHandHLYP's determinant of the same state, in x2c-QZVPPall with diffuse s to f functions (on H, x2c-TZVPPall with diffuse s and p). The empty orbitals are cut to the natural ones with fillings over about 10⁻⁴, and MP2 adds the rest. The valence is correlated, with the outer core of groups 1 to 12 and the filled d shell of groups 13 and 14. It isn't extrapolated to a complete basis.", "shared_terms": "Every method's value includes the same spin–orbit shift, from two-component X2C with Boettger's screening, in a split-valence basis, with 30% exact and 70% non-collinear Slater exchange, whose spin part is scaled where a transition metal's spin would otherwise change. In tests that scaling itself lowered a state by up to 0.14 eV (2% of an ionisation energy), and which states had it isn't recorded. The shift can also miss much of a degenerate level's lowering, which matters most in small radicals of heavy metals. Adiabatic values and thresholds are for 0 K, with the same unscaled zero-point energies. Vertical ones have none. An affinity is positive where the anion lies below the neutral.", "neutrals_whose_search_was_refined_in_PBE0-D3(BJ)_in_dft": ["SiH3Et", "SiH2Et", "SiH3", "C2H5"]}, "checks_against_measurements": ["On 58 measured vertical ionisation energies of main-group molecules (all closed-shell, and mostly halides, hydrides and organics), ωB97M-V is off by a mean of 0.14 eV (1.3%), which passes the limit of 3% that was set beforehand, as do its trends. It had no case like this one, so this counts as unchecked.", "On 34 measured adiabatic ionisation energies of main-group molecules (mostly small hydrides, halides and alkyls, and none of Ga, In, Sn or Zn), ωB97M-V is off by a mean of 0.16 eV (1.6%), which passes the limit of 3% that was set beforehand, as do its trends. It had no case like this one, so this counts as unchecked.", "On 16 measured thresholds of dissociative ionisation (of halomethanes, three hydrides and three carbonyls), ωB97M-V is off by a mean of 0.25 eV (2.1%), which passes the limit of 3% that was set beforehand, as do its trends. It had no case like this one, so this counts as unchecked.", "Vertical affinities and the other thresholds have no check of their own."], "check_of_the_search": "120 of these molecules, of up to 25 atoms, were drawn at random and calculated again from other starts, with twice the search. Of 63 main-group ones, 59 kept their ionisation energies and adiabatic affinity within 0.05 eV (about 0.5% of an ionisation energy), and in 1 a value changed by over 0.2 eV or only one search found the ion. Of 57 with a transition metal, 54 kept their ionisation energies and adiabatic affinity within 0.05 eV (about 0.5% of an ionisation energy), and in none a value changed by over 0.2 eV or only one search found the ion.", "check_in_a_second_code": "Psi4 1.11 repeated ωB97M-V's single points for 56 small molecules drawn at random, from its own first guess and with no search for the electronic state. Of 99 adiabatic ionisation energies and affinities, 88 agree within 0.02 eV (about 0.2% of an ionisation energy, or 1% of an affinity), and 9 differ by over 0.1 eV. In 8 of those Psi4's total energies are the higher, as they would be if it stopped in a higher state. The median difference is 0.3 meV. ", "ionisation": {"vertical_ionisation_energy": {"eV": {"ωB97M-V": 10.85, "PBE0-D3(BJ)": 10.65, "r²SCAN-D4": 10.54, "B2GP-PLYP-D3(BJ)": 10.84, "CCSD(T)": 10.97}, "agreement": "They agree on its sign, and span 0.43 eV (4% of ωB97M-V's).", "of_which_eV": {"spin–orbit": 0.0}}, "adiabatic_ionisation_energy": {"eV": {"ωB97M-V": 9.73, "PBE0-D3(BJ)": 9.6, "r²SCAN-D4": 9.51, "B2GP-PLYP-D3(BJ)": 9.69, "CCSD(T)": 9.83}, "agreement": "They agree on its sign, and span 0.32 eV (3% of ωB97M-V's).", "of_which_eV": {"zero-point": -0.1, "spin–orbit": 0.0}}, "the_ion's_relaxation_from_the_neutral's_structure_in_ωB97M-V_eV": -1.02, "the_orbital_that_is_emptied_in_ωB97M-V": {"percent_on": {"C 2p": 52, "H 1s": 25, "Si 3p": 20}, "rms_radius_Å": 1.7, "without_that_electron_it_is_a": "doublet"}}, "attachment": {"notes": ["At the neutral's structure, SiH3Et⁻ isn't bound in these calculations, so no vertical affinity is given.", "No form of SiH3Et⁻ was found that holds its electron and lies less than 1 eV above SiH3Et, in ωB97X-D3(BJ) and without zero-point energy."]}, "breaking": {"a_threshold_is": "The least energy that an electron has to bring, for two parts at rest in their lowest forms. An ion can appear later than that, since no barrier or rate of breaking is calculated, and attachment happens only at the molecule's resonances, which aren't calculated either. A negative threshold means that the step gives out energy. To break a bond into neutrals or an ion pair, an electron usually has to excite the molecule first, which can take several eV more than the energy given. Only the breaks that are listed were calculated, and another, such as one within a ligand or the loss of H2 or HX, may need less.", "breaks": [{"parts": [{"species": "SiH2Et", "name": "ethyldihydridosilicon", "spins": {"SiH2Et": "doublet", "SiH2Et⁺": "singlet", "SiH2Et⁻": "singlet"}, "in_ωB97M-V_eV": {"adiabatic ionisation energy": 6.93, "adiabatic electron affinity": 1.27}}, {"species": "H", "name": "hydrogen atom", "spins": {"H": "doublet", "H⁺": "singlet", "H⁻": "singlet"}, "in_ωB97M-V_eV": {"adiabatic ionisation energy": 13.45, "adiabatic electron affinity": 0.76}}], "thresholds": [{"bond dissociation energy at 0 K": "SiH3Et → SiH2Et + H", "eV": {"ωB97M-V": 3.96, "PBE0-D3(BJ)": 3.73, "r²SCAN-D4": 3.74, "B2GP-PLYP-D3(BJ)": 3.84, "CCSD(T)": 3.93}, "agreement": "They agree on its sign, and span 0.23 eV (6% of ωB97M-V's).", "of_which_eV": {"zero-point": -0.26, "spin–orbit": 0.0}}, {"dissociative ionisation": "e⁻ + SiH3Et → SiH2Et⁺ + H + 2 e⁻", "eV": {"ωB97M-V": 10.89, "PBE0-D3(BJ)": 10.83, "r²SCAN-D4": 10.9, "B2GP-PLYP-D3(BJ)": 10.9, "CCSD(T)": 11.02}, "agreement": "They agree on its sign, and span 0.19 eV (2% of ωB97M-V's).", "of_which_eV": {"zero-point": -0.24, "spin–orbit": 0.0}, "dissociation_energy_of_SiH3Et⁺_into_these_in_ωB97M-V_eV": 1.16}, {"dissociative ionisation": "e⁻ + SiH3Et → SiH2Et + H⁺ + 2 e⁻", "eV": {"ωB97M-V": 17.41, "PBE0-D3(BJ)": 17.36, "r²SCAN-D4": 17.34, "B2GP-PLYP-D3(BJ)": 17.42, "CCSD(T)": 17.53}, "agreement": "They agree on its sign, and span 0.19 eV (1% of ωB97M-V's).", "of_which_eV": {"zero-point": -0.26, "spin–orbit": 0.0}, "dissociation_energy_of_SiH3Et⁺_into_these_in_ωB97M-V_eV": 7.68}, {"dissociative attachment": "e⁻ + SiH3Et → SiH2Et⁻ + H", "eV": {"ωB97M-V": 2.69, "PBE0-D3(BJ)": 2.63, "r²SCAN-D4": 2.67, "B2GP-PLYP-D3(BJ)": 2.77, "CCSD(T)": 2.71}, "agreement": "They agree on its sign, and span 0.14 eV (5% of ωB97M-V's).", "of_which_eV": {"zero-point": -0.32, "spin–orbit": 0.0}}, {"dissociative attachment": "e⁻ + SiH3Et → SiH2Et + H⁻", "eV": {"ωB97M-V": 3.2, "PBE0-D3(BJ)": 3.14, "r²SCAN-D4": 3.06, "B2GP-PLYP-D3(BJ)": 3.34, "CCSD(T)": 3.21}, "agreement": "They agree on its sign, and span 0.28 eV (9% of ωB97M-V's).", "of_which_eV": {"zero-point": -0.26, "spin–orbit": 0.0}}, {"ion pair": "e⁻ + SiH3Et → SiH2Et⁺ + H⁻ + e⁻", "eV": {"ωB97M-V": 10.12, "PBE0-D3(BJ)": 10.25, "r²SCAN-D4": 10.23, "B2GP-PLYP-D3(BJ)": 10.4, "CCSD(T)": 10.3}, "agreement": "They agree on its sign, and span 0.28 eV (3% of ωB97M-V's).", "of_which_eV": {"zero-point": -0.24, "spin–orbit": 0.0}}]}, {"parts": [{"species": "SiH3", "name": "silyl radical", "spins": {"SiH3": "doublet", "SiH3⁺": "singlet", "SiH3⁻": "singlet"}, "in_ωB97M-V_eV": {"adiabatic ionisation energy": 7.97, "adiabatic electron affinity": 1.45}}, {"species": "C2H5", "name": "ethyl radical", "spins": {"C2H5": "doublet", "C2H5⁺": "singlet", "C2H5⁻": "singlet"}, "in_ωB97M-V_eV": {"adiabatic ionisation energy": 7.99, "adiabatic electron affinity": -0.24}}], "thresholds": [{"bond dissociation energy at 0 K": "SiH3Et → SiH3 + C2H5", "eV": {"ωB97M-V": 3.62, "PBE0-D3(BJ)": 3.42, "r²SCAN-D4": 3.24, "B2GP-PLYP-D3(BJ)": 3.51, "CCSD(T)": 3.57}, "agreement": "They agree on its sign, and span 0.38 eV (10% of ωB97M-V's).", "of_which_eV": {"zero-point": -0.26, "spin–orbit": 0.0}}, {"dissociative ionisation": "e⁻ + SiH3Et → SiH3⁺ + C2H5 + 2 e⁻", "eV": {"ωB97M-V": 11.6, "PBE0-D3(BJ)": 11.65, "r²SCAN-D4": 11.58, "B2GP-PLYP-D3(BJ)": 11.53, "CCSD(T)": 11.66}, "agreement": "They agree on its sign, and span 0.13 eV (1% of ωB97M-V's).", "of_which_eV": {"zero-point": -0.23, "spin–orbit": 0.0}, "dissociation_energy_of_SiH3Et⁺_into_these_in_ωB97M-V_eV": 1.87}, {"dissociative ionisation": "e⁻ + SiH3Et → SiH3 + C2H5⁺ + 2 e⁻", "eV": {"ωB97M-V": 11.62, "PBE0-D3(BJ)": 11.59, "r²SCAN-D4": 11.52, "B2GP-PLYP-D3(BJ)": 11.6, "CCSD(T)": 11.66}, "agreement": "They agree on its sign, and span 0.14 eV (1% of ωB97M-V's).", "of_which_eV": {"zero-point": -0.22, "spin–orbit": 0.0}, "dissociation_energy_of_SiH3Et⁺_into_these_in_ωB97M-V_eV": 1.89}, {"dissociative attachment": "e⁻ + SiH3Et → SiH3⁻ + C2H5", "eV": {"ωB97M-V": 2.18, "PBE0-D3(BJ)": 2.11, "r²SCAN-D4": 1.96, "B2GP-PLYP-D3(BJ)": 2.27, "CCSD(T)": 2.19}, "agreement": "They agree on its sign, and span 0.31 eV (14% of ωB97M-V's).", "of_which_eV": {"zero-point": -0.31, "spin–orbit": 0.0}}, {"dissociative attachment": "e⁻ + SiH3Et → SiH3 + C2H5⁻", "eV": {"ωB97M-V": 3.87, "PBE0-D3(BJ)": 3.81, "r²SCAN-D4": 3.67, "B2GP-PLYP-D3(BJ)": 3.85, "CCSD(T)": 3.79}, "agreement": "They agree on its sign, and span 0.20 eV (5% of ωB97M-V's).", "of_which_eV": {"zero-point": -0.3, "spin–orbit": 0.0}}, {"ion pair": "e⁻ + SiH3Et → SiH3⁻ + C2H5⁺ + e⁻", "eV": {"ωB97M-V": 10.17, "PBE0-D3(BJ)": 10.27, "r²SCAN-D4": 10.25, "B2GP-PLYP-D3(BJ)": 10.35, "CCSD(T)": 10.28}, "agreement": "They agree on its sign, and span 0.18 eV (2% of ωB97M-V's).", "of_which_eV": {"zero-point": -0.27, "spin–orbit": 0.0}}]}], "notes": ["In ωB97M-V the lowest dissociative ionisation here is e⁻ + SiH3Et → SiH2Et⁺ + H + 2 e⁻, at 10.89 eV. It's the lowest in the other methods too.", "In ωB97M-V the lowest dissociative attachment here is e⁻ + SiH3Et → SiH3⁻ + C2H5, at 2.18 eV. It's the lowest in the other methods too."]}, "structures": [{"species": "SiH3Et", "spin": "singlet", "in_ωB97X-D3(BJ)": {"parts": [{"part": "Si", "count": 1, "Hirshfeld_charge_e": 0.3}, {"part": "H", "count": 3, "distances_Å": {"Si–H": 1.486}, "Hirshfeld_charge_e": -0.08}, {"part": "Et", "count": 1, "distances_Å": {"Si–C": 1.876}, "Hirshfeld_charge_e": -0.07}], "angles_degrees": {"C–Si–H": [110, 111], "H–Si–H": [108, 109]}, "zero_point_energy_eV": 2.467, "atoms_Å": "Si 0.000 0.000 0.000; H -0.021 -1.479 0.139; H -0.929 0.386 -1.095; H 1.372 0.420 -0.389; C -0.494 2.367 1.498; C -0.504 0.837 1.601; H 0.501 2.739 1.240; H -0.791 2.836 2.439; H -1.184 2.714 0.723; H -1.501 0.480 1.881; H 0.174 0.505 2.395"}}, {"species": "SiH3Et⁺", "spin": "doublet", "⟨S²⟩_in_ωB97M-V": 0.75, "starts_relaxed": {"by the learned potential": 20, "by DFT": 2}, "in_ωB97X-D3(BJ)": {"parts": [{"part": "Si", "count": 1, "Hirshfeld_charge_e": 0.55, "Hirshfeld_spin": 0.25}, {"part": "H", "count": 3, "distances_Å": {"Si–H": 1.47}, "Hirshfeld_charge_e": -0.01, "Hirshfeld_spin": 0.02}, {"part": "Et", "count": 1, "distances_Å": {"Si–C": 2.176}, "Hirshfeld_charge_e": 0.47, "Hirshfeld_spin": 0.69}], "angles_degrees": {"C–Si–H": [99, 100], "H–Si–H": [117]}, "zero_point_energy_eV": 2.368, "atoms_Å": "Si 0.000 0.000 0.000; H -0.148 0.891 -1.159; H -1.069 0.022 1.009; H 0.693 -1.277 -0.223; C 2.698 1.143 0.227; C 1.526 1.075 1.117; H 3.463 1.693 0.816; H 2.533 1.735 -0.675; H 3.137 0.170 0.000; H 1.545 0.380 1.961; H 0.926 1.976 1.269"}}], "run_times": ["ωB97X-D3(BJ) relaxations of a neutral species, with its vibrations, and its single points in four functionals and with spin–orbit coupling, and its ions at that structure, its Hartree–Fock orbitals and its dipole in small fields, in PySCF, 5 runs (1 to 11 atoms): 6 to 374 s each on 4 vCPUs (AMD EPYC, Intel Xeon).", "CCSD(T) in a quadruple-zeta basis, in PySCF, 14 runs (1 to 11 atoms): 4 to 212 s each on 4 vCPUs (AMD EPYC).", "search over the ions' shapes, conformers and spins, with the learned potential OrbMol-v2, 4 runs (4 to 11 atoms): 14 to 40 s each on 4 vCPUs (AMD EPYC).", "ωB97X-D3(BJ) relaxations of a cation, with its vibrations, and its single points in four functionals and with spin–orbit coupling, in PySCF, 5 runs (1 to 11 atoms): 4 to 314 s each on 4 vCPUs (AMD EPYC, Intel Xeon).", "ωB97X-D3(BJ) relaxations of an anion, in PySCF (11 atoms): 214 s on 4 vCPUs (AMD EPYC).", "ωB97X-D3(BJ) relaxations of an anion, with its vibrations, and its single points in four functionals and with spin–orbit coupling, in PySCF, 4 runs (1 to 10 atoms): 4 to 272 s each on 4 vCPUs (AMD EPYC, Intel Xeon)."]}